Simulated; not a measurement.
{"formula": "V6NS2", "space_group": "C2/m", "property": "band gap", "method": {"name": "HSE06, without phonons or spin–orbit coupling", "program": "dft", "known_error": "In our tests HSE06 left no gap in two magnets that are measured to have one of about 1 eV or more."}, "notes": ["The calculation keeps the crystal's symmetry, so it could miss a gap that needs orbitals or charges to order, or atoms to pair."], "caution": "Some of these results are doubtful; see the notes after them.", "structure": {"cell": {"a": 9.735, "b": 3.127, "c": 7, "beta": 91}, "sites": [["V", "4i", 0.0449, 0, 0.7156], ["V", "4i", 0.3535, 0, 0.567], ["V", "4i", 0.3776, 0, 0.9496], ["N", "2a", 0, 0, 0], ["S", "4i", 0.2643, 0, 0.2437]], "relaxed_in": "r²SCAN", "starting_structure": "a calculated one from the Alexandria database"}, "values": {"band_gap_eV": 0.0, "sizes_of_the_largest_moments_within_atomic_spheres_μB": {"V": 1.28}}, "ground_state": {"method": "r²SCAN", "program": "dft", "energy_above_hull_meV_per_atom": 147, "band_gap_eV": 0.0, "magnetic_order": "antiferromagnetic", "kind_of_order_is_decided_in_this_method": false}, "notes_on_the_results": {"notes": ["The moments change markedly in HSE06: one on V is 1.11 μB, against 0.28 μB in r²SCAN.", "The remaining notes are on the crystal's structure and ground state.", "The magnetic order is undecided, since the lowest states are too close to rank with confidence. DFT often gives a metal weak moments that the real one lacks, so this one's may not be real."]}, "run_times": {"this_property": ["HSE06 single point with band energies (9 atoms, 144 k-points, bands at 13 k-points, spin-polarised): 80 s on 16 vCPUs (AMD EPYC).", "PBEsol+U single point, 6 runs (9 atoms, 24 k-points, spin-polarised): 7 to 39 s each on 4 vCPUs, summing to 1.7 min.", "PBEsol+U search for the lowest filling of the orbitals (9 atoms, 24 k-points, spin-polarised, light settings): 36 s on 4 vCPUs (AMD EPYC).", "HSE06 single point (9 atoms, 144 k-points, spin-polarised): 1.8 min on 16 vCPUs (Intel Xeon).", "Together these used 58 vCPU-minutes."]}}